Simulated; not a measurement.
{"formula": "InAl3N4", "space_group": "Cm", "property": "point defect", "of": {"defect": "Mn on In's site"}, "method": {"name": "r²SCAN supercell at one k-point, searched from several starting structures in PBEsol, corrected for its size, and set against HSE06's band edges", "program": "VASP 6.6.1, with our DFT code for the band edges and the permittivity, and pydefect 0.10.1 for the correction", "known_error": "Twenty-nine levels of Ti to Cu, nearly all in tetrahedral semiconductors, were 0.2 eV from measured ones on average, but both in gaps of over 3.5 eV were 0.8 too high; formation energies were 0.5 eV off for Schottky and Frenkel pairs, nearly all in halides, and a like calculation of neutral oxygen vacancies was 0.8 eV off."}, "notes": ["Charges from +4 to −2 were calculated, in a supercell of 72 atoms whose images lie 9.6 Å apart. There, at one mean-value k-point, away from Γ, VASP relaxed 36 defect structures with PBEsol, and then, with r²SCAN, the best at each charge that the defect held. A relaxation stops, often at its first step in the second functional, once it is predicted to gain under 4 meV more in the first or 8 meV in the second, and that gain is counted. One that runs out of steps may have up to 50 meV left. The size correction (after Kumagai and Oba) uses a static permittivity of 8.7 to 9.7 by axis.", "Where Mn has a partly filled d or f shell, its levels are less sure, since r²SCAN misplaces such a shell.", "The remaining notes are on the crystal's structure and ground state.", "The gap in r²SCAN is typically 20 to 30% too narrow, by our tests."], "caution": "Some of these results are doubtful; see the notes after them.", "structure": {"cell": {"a": 11.774, "b": 3.202, "c": 5.575, "beta": 117.84}, "sites": [["In", "2a", 0, 0, 0], ["Al", "2a", 0.2443, 0, 0.5813], ["Al", "2a", 0.4968, 0, 0.5036], ["Al", "2a", 0.7546, 0, 0.0932], ["N", "2a", 0.2037, 0, 0.2049], ["N", "2a", 0.4232, 0, 0.734], ["N", "2a", 0.6861, 0, 0.6944], ["N", "2a", 0.9375, 0, 0.2983]], "relaxed_in": "r²SCAN", "starting_structure": "an ordered model of a disordered alloy, made by putting other elements into a structure from the Materials Project or the Crystallography Open Database and relaxing it with the learned potential PET-OMat"}, "values": {"host_band_gap_eV": 3.5, "stable_charges": [2, 1, 0, -1], "transition_levels": [{"charges": "+2/+1", "above_valence_band_eV": 0.84, "below_conduction_band_eV": 2.66}, {"charges": "+1/0", "above_valence_band_eV": 1.55, "below_conduction_band_eV": 1.95}, {"charges": "0/-1", "above_valence_band_eV": 2.48, "below_conduction_band_eV": 1.03}], "formation_energy_with_fermi_level_at_valence_band_top_eV": {"+2": -1.92, "+1": -1.08, "0": 0.47, "-1": 2.94}, "formation_energy_with_fermi_level_in_mid_gap_eV": 0.47, "growth_for_these_energies": {"chemical_potentials_from_elements_at_0_K_eV": {"Mn": -0.97, "In": 0.0}, "in_equilibrium_with": ["the phases into which the crystal would decompose, in its place", "elemental In", "solid AlN from the Materials Project", "solid MnN from the Materials Project"]}, "unpaired_electrons": {"+2": 2, "+1": 3, "0": 4, "-1": 5}, "capture_of_a_carrier": {"charge_before": 1, "captures": "electron", "zero_phonon_line_eV": 1.95, "relaxation_energy_eV": null, "mean_phonon_energy_meV": null, "huang_rhys_factor": null, "classical_barrier_to_nonradiative_capture_eV": null, "emission_peak_if_radiative_eV": null, "emission_width_at_300_K_eV": null}}, "ground_state": {"method": "r²SCAN", "program": "our DFT code", "energy_above_hull_meV_per_atom": 85, "magnetic_order": "none"}, "notes_on_the_results": {"notes": ["Aligned by the mean electrostatic potential, HSE06's valence-band top lies 0.62 eV below r²SCAN's, and its conduction-band bottom 0.11 eV above r²SCAN's, whose gap is 2.77 eV with the supercell's settings. Unless it is said below, a deep level stays put while those edges move, so its depth changes by that edge's shift.", "At a charge of +2, with two unpaired electrons and 90% of the atoms' spin on one Mn, it has 4 N at 1.79 to 1.85 Å, where In had 4 N at 2.08 to 2.12 Å. At a charge of +1, with three unpaired electrons and 94% of the atoms' spin on one Mn, it has 4 N at 1.86 to 1.92 Å, where In had 4 N at 2.08 to 2.12 Å. At a charge of 0, with four unpaired electrons and 93% of the atoms' spin on one Mn, it has 4 N at 1.91 to 2.04 Å, where In had 4 N at 2.08 to 2.12 Å. At a charge of −1, with five unpaired electrons and 94% of the atoms' spin on one Mn, it has 4 N at 2.04 to 2.08 Å, where In had 4 N at 2.08 to 2.12 Å.", "By these energies the crystal can't form from N₂ at 1000 K and 1 bar (−1.03 eV for N), so, of the growths that its competing phases allow, the one that needs the least of that gas is taken, whether or not it is the best. These energies put the crystal 85 meV per atom above its competing phases of other formulas, so it is taken as level with them, which narrows the chemical potentials' range or fixes them.", "At a charge of +1 the defect can capture an electron from the conduction-band bottom, which frees 1.95 eV. The energy that the atoms then give to phonons is too sensitive to the small forces that were left on the initial structure, so it isn't given, and nor is what follows from it. Any error in HSE06's gap passes into these energies. Transitions within Mn's own d or f shells weren't calculated.", "With the Fermi level at the valence-band top, the formation energy is 0.01 eV at a charge of +4. By these runs that charge is never stable, and in a larger cell the defect may not keep it.", "Elemental Mn is taken as antiferromagnetic, body-centred cubic δ-Mn. That came out below α-Mn, the real form at room temperature, in the collinear magnetic orders that we calculated. With the Fermi level less than 1.08 eV above the valence-band top, or less than 0.56 eV below the conduction-band bottom, its energy is below zero, so it would form until it had pushed the Fermi level back. No growth is in equilibrium with so unstable a crystal. Its own atoms' chemical potentials are on average 0.08 eV higher than those that are used, and one element's may be several times that, which would shift the formation energies, but not the levels.", "Only the nearest neighbours are listed, so longer bonds may be left out. HSE06 often makes so wide a gap too narrow, by a few tenths of an eV or, in the widest, by over 2 eV, so levels may lie further from one edge or both than is given, and one just inside the true gap may be missed. The edges' error also passes into the formation energies of charged states, and of those with a shallow or localised carrier."]}, "run_times": {"this_property": ["Our DFT code, r²SCAN single point (8 atoms, 96 k-points): 5 s on 4 vCPUs (AMD EPYC).", "Our DFT code, HSE06 single point with band energies (8 atoms, 108 k-points, bands at 1 k-point): 18 s on 16 vCPUs (AMD EPYC).", "Our DFT code, r²SCAN single point with band energies (8 atoms, 225 k-points, bands at 4 k-points): 6 s on 4 vCPUs (AMD EPYC).", "Our DFT code, r²SCAN DFPT Γ-point phonons, permittivity and Born charges with their ground state (8 atoms, 160 k-points, further k-points of its own for the field's response): 17 s on 16 vCPUs (AMD EPYC).", "pydefect, finite-size charge corrections, 36 runs: 2 to 3 s each on 4 vCPUs, summing to 79 s.", "Its runs, timed or not, include those on the perfect crystal, and any on an element, but not those behind its hull of competing phases."]}}